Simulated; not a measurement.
{"formula": "LiTlNpBr5", "space_group": "C2/c", "property": "relaxed structure and formation energy", "method": {"name": "r²SCAN+U (U = 1 eV on Np)", "program": "dft", "known_error": "On 18 oxides and halides of Np and Pu in our tests, each left out of the fit of its elements' energies, it missed measured formation enthalpies by 0.04 eV per atom on average, but, partly against estimated enthalpies, it put some halides 0.05 to 0.27 too low."}, "notes": ["A learned potential took the relaxation's first steps, and DFT finished it. No distortion of lower symmetry was looked for, except any that an order of spins or orbitals brings, so the crystal may be unstable against one.", "The values with spin–orbit coupling rest on a further run, with no atom moved and the spins started along c. All the others leave it out.", "The hull is built from a list of measured and predicted phases of these elements, in the same method. Most of those were relaxed by a learned potential and then loosely by DFT, which in a few left the potential's cell as it was.", "The energies of the metals with a U, and of O₂, F₂ and Cl₂, each have a shift that is fitted to measured formation enthalpies.", "In our tests on halides, partly against estimated enthalpies, the method favoured trivalent Np too much, by up to 0.25 eV per atom, which bears on the energy above the hull.", "A label such as Br1 counts that element's sites, in the structure's order.", "The formation energy is relative to bcc Li, hcp Tl, Np's fitted energy and solid Br₂.", "Our list of phases has no other structure of this formula, so none was compared.", "The moments on neptunium are the spins alone, without the orbital moment, which opposes the spin and is usually as large or larger. The real moments on neptunium, and their order, may be quite different, or they may vanish.", "Neptunium has no stable isotope, so this crystal is radioactive.", "The formation energy isn't corrected for spin–orbit coupling.", "In our tests on NpO₂ and PuO₂, the gap in r²SCAN+U was 0.9 to 1.4 eV too narrow (against the measured gaps in McCleskey et al., J. Appl. Phys. 113, 013515, 2013).", "With spin–orbit coupling a gap in r²SCAN+U is usually too narrow, so it needn't be nearer the real one than the gap without.", "r²SCAN+U can choose the wrong magnetic order, or give one to a crystal that really has none."], "caution": "Some of these results are doubtful; see the notes after them.", "values": {"formation_energy_eV_per_atom": -1.636, "energy_above_hull_meV_per_atom": 51, "band_gap_eV": 2.68, "gap_is_direct": true, "least_direct_gap_eV": 2.68, "density_g_per_cm3": 4.91, "volume_Å3_per_atom": 35.85, "magnetic_order": "ferromagnetic", "kind_of_order_is_decided_in_this_method": false, "net_moment_μB_per_formula_unit": 4.0, "band_gap_with_spin_orbit_eV": 2.47, "dimensions_of_bonding": 3, "is_polar": false, "nearest_neighbours_Å": {"Li–Br": 2.52, "Np–Br": 2.9, "Tl–Br": 3.31}, "neighbours": {"Li": "4 Br (2 at 2.52 and 2 at 2.58 Å) [LiBr₄ tetrahedron, angles 103 to 117°]", "Tl": "5 Br (4 at 3.31 and 1 at 3.39 Å)", "Np": "6 Br (2 at 2.90, 2 at 2.91 and 2 at 2.92 Å) [NpBr₆ octahedron, angles 83 to 97°]", "Br1": "2 Np at 2.91 Å (129° apart) and 1 Tl at 3.39 Å", "Br2": "1 Li at 2.52 Å, 1 Np at 2.90 Å and 1 Tl at 3.31 Å", "Br3": "1 Li at 2.58 Å, 1 Np at 2.92 Å and 1 Tl at 3.31 Å"}, "lowest_mixture_of_other_formulas": [{"formula": "Tl2NpBr5", "space_group": "Pnma", "share_of_atoms": 0.5, "formation_energy_eV_per_atom": -1.516, "structure_is_by_analogy": true}, {"formula": "LiBr", "space_group": "P6_3mc", "share_of_atoms": 0.25, "formation_energy_eV_per_atom": -1.743, "structure_is_from": "the Materials Project"}, {"formula": "NpBr3", "space_group": "P6_3/m", "share_of_atoms": 0.25, "formation_energy_eV_per_atom": -1.975, "structure_is_from": "the Materials Project"}], "energy_above_that_mixture_meV_per_atom": 51}, "structure": {"cell": {"a": 9.296, "b": 12.735, "c": 10.494, "beta": 112.56}, "sites": [["Li", "4e", 0, 0.3119, 0.25], ["Tl", "4e", 0, 0.635, 0.25], ["Np", "4a", 0, 0, 0], ["Br", "4e", 0, 0.9012, 0.25], ["Br", "8f", 0.1267, 0.2001, 0.1239], ["Br", "8f", 0.1816, 0.4322, 0.4423]], "relaxed_in": "r²SCAN+U (U = 1 eV on Np)", "before_relaxation": {"source": "a calculated one from the Alexandria database", "space_group": "C2/c", "cell": {"a": 9.438, "b": 12.815, "c": 10.644, "beta": 113.76}, "sites": [["Li", "4e", 0, 0.3099, 0.25], ["Tl", "4e", 0, 0.6405, 0.25], ["Np", "4a", 0, 0, 0], ["Br", "4e", 0, 0.9088, 0.25], ["Br", "8f", 0.1209, 0.2006, 0.1191], ["Br", "8f", 0.1844, 0.4352, 0.4349]]}}, "notes_on_the_results": {"notes": ["The lowest orders that were compared lie within 1 meV per magnetic atom of each other, so in this method the crystal would order only below about 10 K, if at all, unless other pairs of spins couple more strongly.", "Through its 4 Br, Li shares an edge with 1 Tl, and corners with 2 Tl and 4 Np. Through its 5 Br, Tl shares edges with 1 Li and 2 Np, and corners with 2 Li and 2 Np. Through its 6 Br, Np shares edges with 2 Tl, and corners with 4 Li, 2 Tl and 2 Np (Np–Br–Np 129°).", "The LiBr in the mixture lies 7 meV per atom below its usual form, which is in space group Fm-3m (COD 9008664).", "The magnetic order is undecided, since the lowest states are too close to rank with confidence.", "Occupations of the f shells' natural orbitals, out of 1 for each spin, with U = 1 eV on Np: Np, majority 1.00 × 4, 0.04 × 2, 0.01 and minority 0.04, 0.03 × 2, 0.01 × 3, 0.00. These 5f orbitals are found without spin–orbit coupling, which would mix them, so the real states are combinations of them.", "The electrons with a U may settle in several states, and this is the lowest that a search found in this cell.", "The band gap is direct, at Γ. Both edges of the gap belong to the majority spin. The conduction bands are as low at the zone-boundary point k = (0, 1, 0), to within 0.01 eV. Here k is in the reciprocal axes of the conventional cell."]}, "run_times": {"relaxation_and_ground_state": ["The learned potential PET-OMat, first guess at the structure, which DFT may not use (16 atoms): 11 s on 4 vCPUs (AMD EPYC).", "r²SCAN+U single point, 9 runs (16 atoms, spin-polarised): from 29 s (12 k-points, light settings) to 18 min (3×3×3 k-mesh) on 4 vCPUs, summing to 27 min.", "r²SCAN+U single point, 5 runs (32 atoms, spin-polarised, light settings): from 10 s (6 k-points) to 55 s (9 k-points) on 16 vCPUs, summing to 2.3 min.", "r²SCAN+U search for the lowest filling of the orbitals, 2 runs (16 atoms, 9 k-points, spin-polarised, light settings): 1.9 to 14 min each on 4 vCPUs (Intel Xeon).", "r²SCAN+U relaxation, 6 runs (spin-polarised): from 4.6 min (16 atoms, 96 k-points, 2 steps) to 17 min (32 atoms, 48 k-points, 2 steps) on 16 vCPUs (Intel Xeon), summing to 55 min.", "r²SCAN+U single point with band energies, 3 runs (16 atoms, spin-polarised): from 44 s (12 k-points, bands at 16 k-points) to 2.1 min (96 k-points, bands at 19 k-points) on 16 vCPUs (Intel Xeon), summing to 4.8 min.", "r²SCAN+U+SOC single point with band energies, 2 runs (16 atoms, 12 k-points): 3.0 min (bands at 16 k-points) and 18 min (with a search for the band edges over many further k-points) on 16 vCPUs (Intel Xeon).", "Together these used 25 vCPU-hours."]}}